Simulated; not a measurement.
{"formula": "Sc2RhIrAl4", "space_group": "Amm2", "property": "electric field gradients and quadrupole couplings", "method": {"name": "r²SCAN", "program": "dft", "known_error": "These runs use's own PAW data, which differ from the ground state's."}, "notes": ["The gradients are for atoms at rest. Vzz is the tensor's principal value of largest size. A coupling is the size of eQVzz/h, for the isotope's tabulated quadrupole moment Q (Stone, IAEA, INDC(NDS)-0833, 2021). A site's number counts its element's sites in the structure's order.", "Spin–orbit coupling is left out, which can move the gradients at and beside Ir. In our tests it moved some heavy elements' by next to nothing, and Bi's in Bi₂Se₃ by over half."], "caution": "Some of these results are doubtful; see the notes after them.", "values": {"sites": {"Sc1": {"Vzz_1e21_V_per_m2": -4.51, "asymmetry": 0.8, "isotope": "45Sc", "quadrupole_coupling_size_MHz": 24.0, "highest_NQR_line_MHz": 4.79}, "Sc2": {"Vzz_1e21_V_per_m2": -5.51, "asymmetry": 0.71, "isotope": "45Sc", "quadrupole_coupling_size_MHz": 29.3, "highest_NQR_line_MHz": 5.95}, "Rh": {"Vzz_1e21_V_per_m2": -3.33, "asymmetry": 0.87}, "Ir": {"Vzz_1e21_V_per_m2": -10.1, "asymmetry": 0.04, "Vzz_axis": "along b", "isotope": "191Ir", "quadrupole_coupling_size_MHz": 199, "highest_NQR_line_MHz": 99.7}, "Al1": {"Vzz_1e21_V_per_m2": 1.96, "asymmetry": 0.54, "isotope": "27Al", "quadrupole_coupling_size_MHz": 6.95, "highest_NQR_line_MHz": 1.98}, "Al2": {"Vzz_1e21_V_per_m2": 2.1, "asymmetry": 0.03, "isotope": "27Al", "quadrupole_coupling_size_MHz": 7.44, "highest_NQR_line_MHz": 2.23}}}, "structure": {"cell": {"a": 6.979, "b": 4.119, "c": 9.525}, "sites": [["Sc", "2a", 0, 0, 0], ["Sc", "2b", 0.5, 0, 0.1387], ["Rh", "2a", 0, 0, 0.2789], ["Ir", "2b", 0.5, 0, 0.8559], ["Al", "4c", 0.1964, 0, 0.714], ["Al", "4c", 0.3022, 0, 0.4216]], "relaxed_in": "r²SCAN", "starting_structure": "a calculated one from the Open Quantum Materials Database"}, "ground_state": {"method": "r²SCAN", "program": "dft", "energy_above_hull_meV_per_atom": 70, "magnetic_order": "none"}, "notes_on_the_results": {"notes": ["By Löwdin's projections in the DFT code, Ir's d orbitals hold 8.22 electrons, and dxy + dx²−y² − (dxz + dyz)/2 − dz² is 0.00, with z along the axis of Vzz. These counts move charge from anions to cations, so they compare only between sites with like neighbours, and to about 0.03 electron. A positive imbalance makes Vzz more positive, but uneven p orbitals, which aren't counted, often outweigh it.", "The gradient at Ir is less sure than the known error says.", "At Sc1, Sc2, Rh, Al1 and Al2, a coarser mesh of k-points may change the gradient by up to a quarter, or by 0.04 × 10²¹ V/m² where it is small.", "Where the asymmetry is near 1, Vzz's sign and axis say little."]}, "run_times": {"this_property": ["r²SCAN single point with electric field gradients (8 atoms, 2,880 k-points): 1.7 min on 4 vCPUs (Intel Xeon).", "r²SCAN single point with electric field gradients on a coarser k-mesh as a check (8 atoms, 1,536 k-points): 1.8 min on 4 vCPUs (Intel Xeon).", "r²SCAN single point (8 atoms, 800 k-points): 31 s on 4 vCPUs (AMD EPYC).", "Together these used 16 vCPU-minutes."]}}